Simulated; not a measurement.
{"formula": "CsPbMnCl6", "space_group": "P1", "property": "band gap", "method": {"name": "HSE06, without phonons or spin–orbit coupling, but for the values that name the coupling", "program": "dft", "known_error": "In our tests on 44 magnetic insulators of 3d metals, HSE06 missed the measured gap, mostly an edge of absorption, by 0.7 eV on average, and was usually too wide."}, "notes": ["The least direct gap is taken within one spin.", "HSE06's band edges were sought on its k-mesh, at points where the ground state's bands lie at or near their edges, and where its own levels pointed to a narrower gap. So a place that symmetry doesn't fix is usually taken from those bands, and is only rough.", "That is with the moments along c, and is only an estimate, since a magnet's band edges may be other states in the two methods.", "Coordinates of k are in the reciprocal axes of the conventional cell.", "The remaining notes are on the crystal's structure and ground state.", "r²SCAN+U+rVV10 can choose the wrong magnetic order, or give one to a crystal that really has none.", "With a U, an order of the d orbitals can distort a crystal far more than it really does."], "caution": "The crystal's structure or ground state is in some doubt; see the notes after the results.", "structure": {"cell": {"a": 5.955, "b": 6.798, "c": 7.047, "alpha": 61.98, "beta": 87.97, "gamma": 88.52}, "sites": [["Cs", "1a", 0, 0, 0], ["Pb", "1a", 0.596, 0.3633, 0.3481], ["Mn", "1a", 0.6949, 0.6662, 0.6512], ["Cl", "1a", 0.448, 0.8457, 0.7661], ["Cl", "1a", 0.4869, 0.3455, 0.7998], ["Cl", "1a", 0.4955, 0.7923, 0.2889], ["Cl", "1a", 0.9101, 0.4983, 0.0195], ["Cl", "1a", 0.9198, 0.9781, 0.5039], ["Cl", "1a", 0.9512, 0.4873, 0.5163]], "relaxed_in": "r²SCAN+U+rVV10 (U = 1.7 eV on Mn)", "starting_structure": "a calculated one from the Alexandria database"}, "values": {"band_gap_eV": 1.89, "gap_type": "indirect", "valence_top_at": "Γ", "conduction_bottom_at": "near k = (0.49, 0.5, 0.2)", "least_direct_gap_eV": 1.99, "least_direct_gap_at": "near k = (−0.48, 0.43, 0.16)", "band_gap_with_spin_orbit_eV": 1.9, "sizes_of_the_largest_moments_within_atomic_spheres_μB": {"Mn": 3.7}}, "ground_state": {"method": "r²SCAN+U+rVV10", "program": "dft", "energy_above_hull_meV_per_atom": 46, "band_gap_eV": 0.8, "band_gap_with_spin_orbit_eV": 0.81, "magnetic_order": "ferromagnetic", "kind_of_order_is_decided_in_this_method": false}, "notes_on_the_results": {"notes": ["Both edges belong to the majority spin.", "The gap with spin–orbit coupling is HSE06's, plus the 0.01 eV that the coupling adds to the gap in r²SCAN+U+rVV10 on this structure.", "The remaining notes are on the crystal's structure and ground state.", "The crystal's relaxation began in space group C2 with 9 atoms in the primitive cell, and didn't keep that symmetry.", "The magnetic order is undecided, since an order that lay near or below parallel spins in rougher runs has no final run on this structure."]}, "run_times": {"this_property": ["HSE06 single point with band energies (9 atoms, 36 k-points, bands at 8 k-points, spin-polarised): 55 s on 16 vCPUs (Intel Xeon)."]}}